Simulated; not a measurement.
{"formula": "K3La3ZrO8", "space_group": "R-3m", "property": "refractive index and optical absorption", "method": {"name": "r²SCAN by independent particles, moved to HSE06's gap, without excitons, local fields, phonons or spin–orbit coupling", "program": "dft", "known_error": "In our tests on 54 crystals with direct gaps over 1.2 eV, it missed the refractive index measured below the gap by 3% on average, while Abbe numbers were about a quarter too high, and absorption near the edge was often only half the measured."}, "notes": ["r²SCAN misplaces the f levels of La, so the transitions from or to them are unreliable.", "The remaining notes are on the crystal's structure and ground state.", "The gap in r²SCAN is typically 20 to 30% too narrow, by our tests."], "caution": "Some of these results are doubtful; see the notes after them.", "structure": {"cell": {"a": 7.205, "c": 18.729}, "sites": [["K", "9d", 0.5, 0, 0.5], ["La", "9e", 0.5, 0, 0], ["Zr", "3a", 0, 0, 0], ["O", "6c", 0, 0, 0.2693], ["O", "18h", 0.1478, 0.8522, 0.0587]], "relaxed_in": "r²SCAN", "starting_structure": "a calculated one from the Alexandria database"}, "values": {"refractive_index_at_long_wavelengths": 1.82, "electronic_permittivity": 3.33, "refractive_index_at_589_nm": 1.86, "refractive_index_at_589_nm_by_polarisation": {"across c": 1.9, "along c": 1.77}, "birefringence_at_long_wavelengths": 0.126, "birefringence_at_589_nm": 0.136, "abbe_number": 36, "onset_of_direct_absorption_at_1_per_μm_eV": 5.07, "onset_above_band_gap_eV": 0.06, "onset_of_direct_absorption_at_10_per_μm_eV": 5.69, "direct_absorption_at_589_nm_per_μm": 0, "efficiency_of_an_ideal_solar_cell_0.5_μm_thick_by_direct_absorption_percent": 0.0}, "ground_state": {"method": "r²SCAN", "program": "dft", "energy_above_hull_meV_per_atom": 43, "magnetic_order": "none"}, "notes_on_the_results": {"notes": ["Every transition is moved up by 0.95 eV, which makes the least direct gap 5.01 eV, as in HSE06. That is also its band gap.", "The transition across r²SCAN's least direct gap, at Γ, is weak: its Kane energy 2|p|²/m is 0.95 eV, as a mean over polarisations (1.4 across c and 0.00 along c). That is summed over the 2 transitions within about 0.03 eV of the lowest. The first transition at that point whose mean Kane energy is 1 eV or more lies 0.46 eV higher.", "Some polarisation reaches 1 per μm at 5.04 eV, and at 5.47 eV all of them do, a spread of 0.43 eV. By axis, it is first reached at 5.04 eV across c and 5.47 eV along c.", "Up to 12 eV, the mean ε₂, smoothed by 0.1 eV, has peaks of 4.0 at 7.3 eV and 4.5 at 10.3 eV.", "Spin–orbit coupling, which is left out, narrows the band gap by 0.08 eV, and may move the onsets by as much.", "The onsets share the error of HSE06's gap. In our tests on crystals other than halides to which it gave 4 to 6 eV, HSE06 missed 14 measured band gaps by 0.4 eV on average, nearly always too narrow, and 28 edges of absorption by as much, either way."]}, "run_times": {"this_property": ["HSE06 single point with band energies (15 atoms, 25 k-points, bands at 3 k-points): 28 s on 16 vCPUs (Intel Xeon).", "r²SCAN single point with independent-particle optics (15 atoms, 4×4×4 k-mesh, 157 bands, k·p interpolation between the k-points): 77 s on 4 vCPUs (Intel Xeon).", "r²SCAN single point with independent-particle optics (15 atoms, 4×4×4 k-mesh, 1 k-point for the optics, 71 empty bands): 26 s on 4 vCPUs (Intel Xeon).", "Together these used 14 vCPU-minutes."]}}